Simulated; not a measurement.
{"formula": "Ba2PdBi6", "space_group": "P-3m1", "property": "optical response and colour of a metal", "method": {"name": "r²SCAN+rVV10", "program": "dft", "known_error": "In our tests on 21 metals, its reflectance near 633 nm missed the measured one by 4 percentage points in the median, but by 19 to 28 in copper, TiN and AuAl₂, and in an earlier test by 38 in VN."}, "notes": ["The spectrum is that of independent particles, without local fields or spin–orbit coupling. The free electrons' damping isn't calculated, but taken as 0.1 eV. The transitions between bands are smeared by 0.1 eV, and their lifetimes, which would smooth peaks and dips, are left out.", "A reflectance is a flat surface's at normal incidence, and the colour is that of its mirror reflection in daylight. They and ε are means over polarisations. The film is free-standing and has that mean ε, and the sunlight is AM1.5G. The sphere is far smaller than the wavelength, and a value for a range is a mean over photon energy.", "The lowest plasmon is taken as the first energy at which ε₁ rises through zero with an ε₂ under 2, or under 5 if that zero is sharp. The strongest peak of energy loss can lie far higher. Over 8 eV ε₁ often grazes zero, so the plasmon can be many eV wide, and another zero could have counted. Its energy hasn't been tested against measurement."], "structure": {"cell": {"a": 7.237, "c": 6.314}, "sites": [["Ba", "2d", "1/3", "2/3", 0.213], ["Pd", "1a", 0, 0, 0], ["Bi", "6i", 0.174, 0.826, 0.7095]], "relaxed_in": "r²SCAN+rVV10", "starting_structure": "a calculated one from the Alexandria database"}, "values": {"unscreened_plasma_energy_of_free_electrons_eV": 3.75, "least_unscreened_plasma_energy_over_polarisations_eV": 3.03, "polarisation_of_plasmon_and_onset": "across c", "lowest_plasmon_eV": 10.57, "interband_onset_eV": null, "reflectance_percent": {"450 nm": 57, "550 nm": 64, "633 nm": 66, "650 nm": 66}, "permittivity_at_633_nm": {"ε1": -10, "ε2": 20}, "interband_ε2": {"0.5 eV": 95, "0.75 eV": 66, "1 eV": 50, "1.25 eV": 31, "1.5 eV": 26, "2 eV": 19, "3 eV": 9.9, "5 eV": 5.9}, "plasmonic_quality_−ε1/ε2_at_633_nm": 0.51, "colour_CIELAB": {"L*": 84, "a*": 0, "b*": 6, "C*": 6}, "sunlight_absorbed_by_an_opaque_piece_percent": 34, "daylight_through_a_10_nm_film_percent": 26, "width_of_hyperbolic_range_eV": 0.0, "absorption_of_a_small_sphere_in_water_um2_per_um3": {"400 to 700 nm": 19, "700 to 1350 nm": 4.1}, "mean_interband_ε2_from_800_to_2500_nm": 50}, "ground_state": {"method": "r²SCAN+rVV10", "program": "dft", "energy_above_hull_meV_per_atom": 78, "magnetic_order": "none"}, "notes_on_the_results": {"notes": ["The free electrons' plasma energy is 3.75 eV (4.1 across c and 3.0 along c). The plasmon is given for light polarised across c, where the crystal conducts best. With the transitions between bands, the lowest plasmon lies at 10.57 eV, where that polarisation's ε₁ rises through zero and ε₂, with the free electrons' part, is 0.97.", "For light polarised across c, the ε₂ of the transitions between bands is already over 1 at 0.3 eV, the lowest energy that is looked at, so no onset is given. A clear window, in which it stays under 1 just above the plasmon, is looked for only where the plasmon lies under 5 eV.", "At 633 nm, by axis, ε is −14 + 19i across c and −2.9 + 22i along c. Depending on the polarisation, it reflects 70% across c and 58% along c, a contrast of 12 points.", "The absorption of a small sphere of it in water has no strong, clear peak between 0.5 and 5 eV, but rises to 90 μm² per μm³ by 5 eV. The sphere's plasmon needs ε₁ near −3.5 and a small ε₂.", "From 0.68 eV to 1.09 eV, ε₁ is negative for one polarisation and positive for another, and that is the widest of several such stretches. But to count as hyperbolic it has to be larger in size than ε₂ in both, and no such range is 0.05 eV wide. Within that stretch it comes nearest at 0.80 eV, where ε is −31 + 82i across c and 10 + 39i along c."]}, "run_times": {"this_property": ["r²SCAN+rVV10 single point with independent-particle optics (9 atoms, 243 k-points, 158 bands, k·p interpolation between the k-points): 96 s on 4 vCPUs (AMD EPYC)."]}}